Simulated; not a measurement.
{"material": "amorphous SiO₂/largely crystalline HfO₂ with an oxide layer of Ce", "family": "dipole layers between amorphous silica and largely crystalline hafnia", "design": {"dopant": "Ce", "codopant": null, "share": 50}, "added_cations_1e14_per_cm2": {"Ce": 7.26}, "method": "Learned potentials made this structure. NEP89 quenched the two films, and PET-MAD relaxed them, and then, with every mass set to 25 u, melted the middle of the stack at 5000 K, held it at 3200 K for 4.5 ps, cooled it to 1400 K in 9 ps and then to 100 K, and relaxed it. r²SCAN at 500 eV (PAW, Γ point, dipole correction) then relaxed it for up to 12 steps, towards 0.12 eV/Å. Atoms tagged 0 stayed where the potentials put them, and those tagged 2 moved as one body. The undoped stacks' and crystalline oxides' values were calculated beforehand in the DFT code, with the same PAW files. A threshold shift is the vacuum step of a blank, which is the same stack with a layer of HfO₂, less this stack's.", "check_against_measurements": "This method missed its check: for six elements, differences between mean shifts were 0.32 V off, where 0.25 was allowed and predicting no change gives 0.44. That supports a large change's direction, and not its size. The other quantities are unchecked. No measured shift was compared for Ce.", "limits": "There is no silicon channel, gate metal or fixed charge, and the layer was put at the interface by hand. The potentials have no explicit long-range electrostatics. PET-MAD's energies favour large dipoles more than r²SCAN's do, so it probably exaggerates differences between layers. The slab's free faces can set its gap. The melt's height is fixed by an assumed volume for each oxide, which the added thickness mostly repeats.", "note": "This is one small glass. Its step scatters from glass to glass by 0.6 to 1.2 V, depending on the layer, so only the mean of many is a prediction. A state's shares are as the DFT code divides it among the atoms, and another division would give other shares.", "zero_of_the_shifts": "The blank only adds HfO₂ to HfO₂, which should shift nothing, yet its vacuum step lies 0.26 ± 0.05 V from that of the stack with no layer, for an unknown cause. So the zero of these shifts is unsure by about that much, and those from the blank were mostly more negative than the measured ones.", "threshold_shift_of_all_cells_V": {"mean": -0.481, "standard_error": 0.057, "cells": 124, "mean_from_the_stack_with_no_layer": -0.22}, "r2SCAN": {"vacuum_step_hafnia_less_silica_eV": -0.253, "slab_gap_eV": 1.275, "highest_filled_state_shares": {"Si": 0.0, "O": 0.95, "Hf": 0.04, "Ce": 0.01}, "lowest_empty_state_shares": {"Si": 0.0, "O": 0.04, "Hf": 0.0, "Ce": 0.96}, "threshold_shift_V": -0.988, "largest_force_left_eV_per_angstrom": 0.622, "dopants": {"Ce": {"effective_coordination_number": 5.25, "oxygen_bond_angstrom": 2.236, "share_of_its_oxygens_on_Si": 0.33, "share_of_its_oxygens_on_Hf": 0.48}}, "Si_O_Si_bridges": 43, "oxygens_on_one_Si": 10, "O_O_bonds": 0}, "structure_from_the_learned_potentials": {"cell_angstrom": [10.5, 10.5, 30.0], "elements": "Si Si O O O O Si Si O Si Si Si O O Si O O O O O Si Si Si O Si Si O O Si Si O Si O O O O O Si Si O O O O O O O O O O O Si O Si O O O Si O O O Si O O O O O O O O Si Si O O O O O Hf Hf Hf O O O Hf O O O O O Hf O Hf O Hf O O O O Hf O O Hf O Hf Hf Hf O O Hf Hf O Hf O O O O O Hf O O O O O Hf Hf Hf O Hf O Hf O O O O O O Hf O O O O O Hf O Hf O O Ce Ce O O O O O Ce O O Ce O Ce O O Ce Ce O O O Ce O", "tags": "111011101000100000101010100111110001000011100110010010100101111001100101112111111212122221212121122212221112112222121112212121122211112222221121111111111111111111111111", "positions_angstrom": [[1.906, 1.637, 11.87], [8.076, 1.142, 9.507], [1.919, 5.653, 9.873], [2.651, 1.291, 7.483], [2.29, 0.236, 11.049], [7.887, 8.435, 14.312], [6.315, 8.797, 14.605], [8.625, 1.405, 6.374], [2.935, 7.159, 12.724], [2.862, 2.906, 7.414], [1.826, 6.92, 8.766], [10.411, 3.842, 6.324], [2.569, 0.893, 15.352], [6.499, 3.457, 7.647], [7.624, 4.631, 7.691], [4.256, 3.054, 6.492], [7.015, 5.874, 6.867], [8.949, 10.359, 5.951], [3.094, 8.023, 15.386], [7.37, 8.236, 5.825], [9.354, 1.234, 12.233], [3.783, 0.12, 7.521], [2.562, 4.149, 10.239], [3.461, 9.398, 6.489], [9.236, 9.134, 13.699], [7.291, 8.768, 9.032], [8.755, 1.414, 8.017], [4.124, 8.75, 11.129], [4.43, 7.633, 12.271], [8.308, 6.1, 10.329], [8.498, 2.603, 12.457], [4.903, 4.85, 12.261], [2.096, 7.242, 5.62], [6.136, 8.044, 8.141], [7.091, 1.838, 5.887], [6.015, 3.682, 12.066], [9.135, 4.276, 7.237], [0.604, 6.722, 6.108], [6.324, 7.329, 6.678], [3.176, 3.6, 8.872], [2.971, 1.992, 13.042], [8.826, 0.222, 13.42], [7.402, 2.493, 10.152], [7.843, 4.937, 9.255], [9.776, 2.42, 5.742], [7.557, 7.593, 10.186], [1.817, 8.271, 9.798], [1.421, 3.504, 6.907], [3.222, 7.095, 7.943], [9.88, 6.408, 10.342], [3.409, 7.758, 6.465], [8.639, 8.682, 8.072], [7.514, 3.495, 11.495], [4.869, 7.239, 5.956], [4.437, 5.01, 13.78], [10.0, 7.893, 5.842], [8.78, 8.806, 6.424], [0.437, 1.38, 12.527], [7.026, 10.352, 9.279], [8.062, 5.051, 11.588], [3.013, 2.354, 14.693], [10.435, 9.005, 14.787], [1.667, 2.919, 10.847], [5.224, 0.85, 7.296], [3.758, 9.966, 8.982], [3.598, 3.768, 18.523], [3.665, 4.393, 11.337], [0.204, 5.249, 5.487], [0.657, 6.54, 7.725], [2.964, 9.462, 10.273], [5.748, 2.313, 6.775], [9.137, 0.714, 10.686], [3.531, 2.365, 20.589], [8.742, 3.995, 18.46], [7.718, 2.411, 24.508], [6.116, 4.326, 18.944], [7.514, 5.95, 18.222], [4.698, 4.162, 20.395], [4.765, 7.586, 20.346], [9.429, 2.294, 15.773], [5.66, 0.024, 18.578], [2.468, 5.915, 24.501], [9.88, 7.596, 20.37], [10.16, 2.414, 24.45], [8.631, 7.934, 18.411], [7.72, 5.909, 24.503], [2.462, 9.414, 24.505], [10.114, 7.666, 22.494], [8.865, 7.662, 24.08], [0.735, 9.406, 20.861], [6.278, 9.41, 22.98], [3.518, 5.892, 20.235], [8.866, 0.66, 24.082], [0.66, 5.955, 20.903], [7.391, 4.157, 22.691], [0.88, 4.269, 18.849], [8.736, 9.361, 20.58], [3.612, 0.662, 24.081], [4.864, 0.661, 22.496], [7.393, 0.658, 22.694], [5.074, 3.992, 16.937], [4.865, 7.66, 22.494], [3.612, 7.663, 24.077], [3.614, 4.163, 24.082], [9.752, 0.692, 20.41], [6.046, 2.331, 20.7], [8.203, 0.741, 18.938], [1.029, 5.915, 22.974], [7.234, 9.356, 19.16], [5.874, 5.9, 20.971], [6.278, 5.909, 22.979], [7.392, 7.662, 22.692], [4.864, 4.161, 22.497], [10.116, 0.662, 22.495], [3.497, 9.358, 20.623], [10.161, 5.914, 24.448], [1.946, 9.435, 19.228], [8.714, 5.933, 20.106], [8.812, 2.558, 20.619], [2.142, 7.666, 22.686], [2.143, 0.665, 22.689], [6.05, 9.378, 20.842], [6.277, 2.408, 22.981], [7.375, 2.592, 19.155], [1.026, 9.415, 22.975], [1.2, 2.461, 17.192], [4.591, 0.557, 20.278], [10.156, 9.415, 24.45], [1.029, 2.414, 22.977], [2.467, 2.414, 24.506], [6.49, 5.296, 16.659], [9.02, 6.002, 16.75], [8.95, 10.177, 16.569], [6.113, 10.418, 14.789], [4.903, 9.41, 24.448], [8.865, 4.159, 24.078], [4.909, 2.41, 24.454], [4.911, 5.914, 24.454], [7.714, 9.411, 24.513], [2.143, 4.164, 22.691], [6.572, 2.432, 17.222], [9.971, 4.298, 20.342], [10.115, 4.16, 22.492], [2.029, 2.359, 19.142], [4.41, 2.772, 15.425], [0.58, 0.625, 18.912], [2.671, 5.813, 14.726], [7.549, 1.083, 15.906], [0.804, 2.437, 20.792], [3.117, 0.613, 18.75], [5.361, 8.32, 13.39], [3.446, 8.003, 18.51], [1.959, 3.607, 14.892], [10.328, 4.097, 16.648], [5.804, 8.273, 16.042], [1.091, 6.039, 16.531], [0.557, 0.637, 16.226], [0.73, 7.689, 18.835], [2.405, 5.954, 18.386], [9.745, 8.514, 12.322], [1.519, 9.424, 17.108], [3.935, 9.311, 16.524], [0.707, 7.001, 11.936], [0.689, 5.901, 13.579], [5.277, 6.349, 11.701], [3.722, 5.523, 16.647], [10.09, 7.863, 16.721], [6.205, 7.514, 18.908]]}, "structure_after_r2SCAN": {"cell_angstrom": [10.5, 10.5, 30.0], "elements": "Si Si O O O O Si Si O Si Si Si O O Si O O O O O Si Si Si O Si Si O O Si Si O Si O O O O O Si Si O O O O O O O O O O O Si O Si O O O Si O O O Si O O O O O O O O Si Si O O O O O Hf Hf Hf O O O Hf O O O O O Hf O Hf O Hf O O O O Hf O O Hf O Hf Hf Hf O O Hf Hf O Hf O O O O O Hf O O O O O Hf Hf Hf O Hf O Hf O O O O O O Hf O O O O O Hf O Hf O O Ce Ce O O O O O Ce O O Ce O Ce O O Ce Ce O O O Ce O", "tags": "111011101000100000101010100111110001000011100110010010100101111001100101112111111212122221212121122212221112112222121112212121122211112222221121111111111111111111111111", "positions_angstrom": [[1.766, 1.621, 11.744], [8.042, 1.159, 9.495], [1.902, 5.658, 9.85], [2.651, 1.291, 7.483], [2.127, 0.22, 10.93], [7.613, 8.375, 14.061], [6.119, 8.971, 14.41], [8.625, 1.405, 6.374], [2.73, 7.064, 12.721], [2.862, 2.906, 7.414], [1.826, 6.92, 8.766], [10.411, 3.842, 6.324], [2.203, 0.649, 15.12], [6.499, 3.457, 7.647], [7.624, 4.631, 7.691], [4.256, 3.054, 6.492], [7.015, 5.874, 6.867], [8.949, 10.359, 5.951], [2.978, 7.746, 15.448], [7.37, 8.236, 5.825], [9.255, 1.232, 12.213], [3.783, 0.12, 7.521], [2.489, 4.142, 10.211], [3.461, 9.398, 6.489], [8.999, 9.023, 13.488], [7.291, 8.768, 9.032], [8.755, 1.414, 8.017], [3.948, 8.717, 11.167], [4.208, 7.577, 12.3], [8.256, 6.09, 10.338], [8.392, 2.588, 12.454], [4.767, 4.801, 12.299], [2.096, 7.242, 5.62], [6.136, 8.044, 8.141], [7.091, 1.838, 5.887], [5.912, 3.676, 12.048], [9.135, 4.276, 7.237], [0.604, 6.722, 6.108], [6.324, 7.329, 6.678], [3.176, 3.6, 8.872], [2.843, 1.91, 12.909], [8.814, 0.156, 13.366], [7.338, 2.497, 10.135], [7.843, 4.937, 9.255], [9.776, 2.42, 5.742], [7.517, 7.577, 10.173], [1.75, 8.292, 9.725], [1.421, 3.504, 6.907], [3.222, 7.095, 7.943], [9.838, 6.345, 10.318], [3.409, 7.758, 6.465], [8.639, 8.682, 8.072], [7.417, 3.492, 11.49], [4.869, 7.239, 5.956], [4.24, 4.904, 13.804], [10.0, 7.893, 5.842], [8.78, 8.806, 6.424], [0.335, 1.409, 12.481], [7.026, 10.352, 9.279], [7.963, 5.051, 11.592], [2.639, 2.15, 14.553], [10.207, 8.682, 14.522], [1.545, 2.909, 10.733], [5.224, 0.85, 7.296], [3.758, 9.966, 8.982], [3.056, 3.465, 18.399], [3.535, 4.34, 11.365], [0.204, 5.249, 5.487], [0.657, 6.54, 7.725], [2.884, 9.462, 10.223], [5.748, 2.313, 6.775], [9.096, 0.727, 10.664], [2.925, 2.036, 20.441], [8.207, 3.681, 18.303], [7.099, 2.09, 24.323], [5.597, 4.036, 18.796], [7.038, 5.653, 18.059], [4.126, 3.856, 20.222], [4.186, 7.279, 20.184], [8.928, 1.971, 15.725], [5.01, -0.372, 18.368], [1.849, 5.594, 24.317], [9.289, 7.28, 20.19], [9.541, 2.092, 24.266], [8.075, 7.6, 18.222], [7.101, 5.588, 24.318], [1.842, 9.093, 24.32], [9.494, 7.345, 22.309], [8.245, 7.341, 23.896], [0.101, 9.079, 20.678], [5.658, 9.089, 22.796], [2.935, 5.579, 20.096], [8.246, 0.338, 23.898], [0.078, 5.634, 20.69], [6.772, 3.836, 22.506], [0.319, 3.948, 18.638], [8.116, 9.05, 20.362], [2.993, 0.34, 23.896], [4.245, 0.339, 22.311], [6.774, 0.337, 22.51], [4.592, 3.748, 16.842], [4.245, 7.338, 22.309], [2.993, 7.342, 23.893], [2.995, 3.841, 23.898], [9.154, 0.353, 20.218], [5.444, 2.002, 20.503], [7.588, 0.421, 18.644], [0.409, 5.594, 22.79], [6.639, 8.994, 18.941], [5.284, 5.59, 20.78], [5.659, 5.588, 22.795], [6.773, 7.341, 22.508], [4.245, 3.84, 22.313], [9.496, 0.34, 22.31], [2.869, 9.094, 20.499], [9.542, 5.593, 24.263], [1.354, 9.146, 19.084], [8.13, 5.614, 19.964], [8.224, 2.201, 20.449], [1.523, 7.345, 22.502], [1.524, 0.344, 22.504], [5.453, 9.065, 20.636], [5.658, 2.086, 22.796], [6.815, 2.308, 19.01], [0.406, 9.094, 22.791], [0.749, 2.143, 16.987], [3.985, 0.25, 20.135], [9.537, 9.094, 24.265], [0.41, 2.093, 22.793], [1.848, 2.093, 24.322], [5.984, 5.066, 16.507], [8.575, 5.674, 16.594], [8.758, 9.77, 16.424], [6.129, 10.584, 14.231], [4.284, 9.089, 24.263], [8.246, 3.838, 23.893], [4.29, 2.089, 24.27], [4.291, 5.593, 24.269], [7.094, 9.09, 24.328], [1.524, 3.843, 22.506], [6.014, 2.122, 17.092], [9.409, 3.964, 20.16], [9.496, 3.839, 22.308], [1.467, 2.057, 18.974], [3.978, 2.566, 15.345], [0.031, 0.328, 18.776], [2.35, 5.604, 14.632], [7.138, 0.7, 16.0], [0.209, 2.164, 20.603], [2.56, 0.302, 18.555], [4.996, 8.265, 13.515], [2.9, 7.717, 18.437], [1.53, 3.354, 14.726], [9.858, 3.784, 16.472], [5.845, 8.892, 16.042], [0.627, 5.783, 16.356], [0.178, 0.338, 15.926], [0.165, 7.399, 18.653], [1.824, 5.668, 18.275], [9.424, 8.459, 12.064], [1.057, 9.127, 16.936], [3.544, 9.148, 16.627], [0.557, 7.091, 11.898], [0.466, 5.793, 13.397], [5.116, 6.326, 11.771], [3.225, 5.257, 16.597], [9.644, 7.578, 16.533], [5.629, 7.188, 18.719]]}, "run_times": ["melt and quench of 2 cells with the learned potential PET-MAD, 64 runs (168 atoms): 2,114 to 5,692 s each on 4 vCPUs (AMD EPYC, Intel Xeon).", "r²SCAN relaxation, 128 runs (168 atoms): 595 to 18,327 s each on 16 vCPUs (AMD EPYC, Intel Xeon).", "HSE06 single point, 4 runs (168 atoms): 548 to 1,435 s each on 16 vCPUs (AMD EPYC, Intel Xeon)."]}